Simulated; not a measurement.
{"material": "amorphous Zr₀.₇Ta₀.₃O₂.₁₅ on 4H-SiC", "family": "amorphous insulators on GaN and silicon carbide", "design": {"channel": "4H-SiC", "host": "Zr", "guest": "Ta", "share": 0.3, "nitrogen": 0}, "what": "one periodic stack of amorphous Zr₀.₇Ta₀.₃O₂.₁₅ and 4H-SiC(0001), with two interfaces", "formula": "Ta8Zr19C120H24O70Si120", "method": "Quenched from the melt with the learned potential PET-MAD, and partly relaxed in r²SCAN with the channel's inner planes held. The barriers use this stack's line-up, HSE06 edges for the channel, and dielectric-dependent PBE0 edges for the vibrating glass. The channel is two mirrored halves, whose backs are capped with hydrogen and face each other across a gap.", "check_against_measurements": {"summary": "Barriers for holes were compared with 18 photoemission values from three groups, mostly of simple oxides on GaN. A change of insulator within one group's values was 0.63 eV off, against 1.03 eV for predicting no change, but among the metal oxides alone it was hardly better than predicting no change. Barriers for electrons failed the same check (1.6 eV off, no better than no change), and oxynitrides, the interface's own dipole and the other properties are unchecked.", "properties": {"barrier for holes": {"bar": "missed, with an error in a change of 0.63 eV, where 0.5 was allowed and predicting no change gives 1.03", "least_change_taken_as_resolved": "0.65 eV"}}, "failed": {"barrier for electrons": "an error in a change of 1.63 eV, against a bar of 0.50 and 1.60 for predicting no change"}}, "known_limit": "Against 12 measured cases on GaN and SiC, ten of this method's conduction edges were within about 0.8 eV, as often high as low. MgO's was about 3 eV too low, and that of an oxide of Al and Ti 1.5 eV too high. So a change in the barrier for electrons between insulators was no better than predicting none.", "caveats": ["By our own rule, a cell is partly crystallised if its cations' strongest Bragg peak is over half a perfect crystal's. Glassy ones have 0.15 to 0.4 of it, and some lie between.", "The hybrid's gaps of these glasses can miss those of real films by about 2 eV either way. Silica's is 9.9 eV against a measured 8.9 (Afanas'ev and Stesmans, 2000), and MgO's barriers on GaN are 2.3 eV for holes and 0.1 for electrons, against a measured 1.2 and 2.8 (Supardan and colleagues, 2019)."], "quench_ps": 13.8, "partly_crystallised": false, "strongest_bragg_peak_of_the_cations": 0.324, "barriers_ev": {"electrons": 0.389, "holes": 2.088}, "r2scan_gap_at_one_k_point_ev": 2.773, "largest_force_left_ev_angstrom": 0.07, "structure_from_learned_potential": {"lattice_angstrom": [[9.228, 5.328, 0.0], [-9.228, 5.328, 0.0], [0.0, 0.0, 42.984]], "sites_fractional": [["Si", 0.9978, 0.4985, 0.6363], ["Si", 0.1635, 0.8311, 0.6377], ["Si", 0.9992, 0.0021, 0.6374], ["Si", 0.168, 0.3338, 0.6383], ["Si", 0.3305, 0.6698, 0.6385], ["Si", 0.332, 0.1698, 0.6377], ["Si", 0.5, 0.5037, 0.6368], ["Si", 0.6663, 0.8352, 0.6379], ["Si", 0.4995, 0.0062, 0.6396], ["Si", 0.6678, 0.3397, 0.6359], ["Si", 0.8316, 0.6705, 0.6374], ["Si", 0.8311, 0.1654, 0.637], ["C", 0.1648, 0.6668, 0.6223], ["C", 0.3313, 0.0007, 0.6241], ["C", 0.1657, 0.1673, 0.6228], ["C", 0.3324, 0.5029, 0.6236], ["C", 0.4997, 0.8376, 0.6247], ["C", 0.4982, 0.3356, 0.6224], ["C", 0.6658, 0.6695, 0.6224], ["C", 0.8322, 0.9998, 0.6226], ["C", 0.6662, 0.1695, 0.6231], ["C", 0.8342, 0.5048, 0.6225], ["C", 0.9996, 0.8355, 0.6231], ["C", 0.9995, 0.3319, 0.6233], ["Si", 0.1665, 0.6668, 0.5789], ["Si", 0.333, 0.9999, 0.5796], ["Si", 0.1665, 0.1666, 0.579], ["Si", 0.333, 0.5005, 0.5794], ["Si", 0.4999, 0.8343, 0.5798], ["Si", 0.4993, 0.3336, 0.5788], ["Si", 0.6665, 0.6673, 0.5788], ["Si", 0.8331, 0.9997, 0.5789], ["Si", 0.6663, 0.1667, 0.5791], ["Si", 0.8336, 0.5012, 0.5787], ["Si", 0.0, 0.8337, 0.5791], ["Si", 0.0, 0.3328, 0.5791], ["C", 0.1667, 0.5, 0.5644], ["C", 0.3333, 0.8333, 0.5644], ["C", 0.1667, 1.0, 0.5644], ["C", 0.3333, 0.3333, 0.5644], ["C", 0.5, 0.6667, 0.5644], ["C", 0.5, 0.1667, 0.5644], ["C", 0.6667, 0.5, 0.5644], ["C", 0.8333, 0.8333, 0.5644], ["C", 0.6667, 1.0, 0.5644], ["C", 0.8333, 0.3333, 0.5644], ["C", 0.0, 0.6667, 0.5644], ["C", 0.0, 0.1667, 0.5644], ["Si", 0.1667, 0.5, 0.5204], ["Si", 0.3333, 0.8333, 0.5204], ["Si", 0.1667, 1.0, 0.5204], ["Si", 0.3333, 0.3333, 0.5204], ["Si", 0.5, 0.6667, 0.5204], ["Si", 0.5, 0.1667, 0.5204], ["Si", 0.6667, 0.5, 0.5204], ["Si", 0.8333, 0.8333, 0.5204], ["Si", 0.6667, 1.0, 0.5204], ["Si", 0.8333, 0.3333, 0.5204], ["Si", 0.0, 0.6667, 0.5204], ["Si", 0.0, 0.1667, 0.5204], ["C", 0.1667, 0.6667, 0.5057], ["C", 0.3333, 0.0, 0.5057], ["C", 0.1667, 0.1667, 0.5057], ["C", 0.3333, 0.5, 0.5057], ["C", 0.5, 0.8333, 0.5057], ["C", 0.5, 0.3333, 0.5057], ["C", 0.6667, 0.6667, 0.5057], ["C", 0.8333, 0.0, 0.5057], ["C", 0.6667, 0.1667, 0.5057], ["C", 0.8333, 0.5, 0.5057], ["C", 0.0, 0.8333, 0.5057], ["C", 0.0, 0.3333, 0.5057], ["Si", 0.1667, 0.6667, 0.4618], ["Si", 0.3333, 0.0, 0.4618], ["Si", 0.1667, 0.1667, 0.4618], ["Si", 0.3333, 0.5, 0.4618], ["Si", 0.5, 0.8333, 0.4618], ["Si", 0.5, 0.3333, 0.4618], ["Si", 0.6667, 0.6667, 0.4618], ["Si", 0.8333, 0.0, 0.4618], ["Si", 0.6667, 0.1667, 0.4618], ["Si", 0.8333, 0.5, 0.4618], ["Si", 0.0, 0.8333, 0.4618], ["Si", 0.0, 0.3333, 0.4618], ["C", 1.0, 0.5, 0.4473], ["C", 0.1667, 0.8333, 0.4473], ["C", 0.0, 0.0, 0.4473], ["C", 0.1667, 0.3333, 0.4473], ["C", 0.3333, 0.6667, 0.4473], ["C", 0.3333, 0.1667, 0.4473], ["C", 0.5, 0.5, 0.4473], ["C", 0.6667, 0.8333, 0.4473], ["C", 0.5, 1.0, 0.4473], ["C", 0.6667, 0.3333, 0.4473], ["C", 0.8333, 0.6667, 0.4473], ["C", 0.8333, 0.1667, 0.4473], ["Si", 1.0, 0.5, 0.4032], ["Si", 0.1667, 0.8333, 0.4032], ["Si", 0.0, 0.0, 0.4032], ["Si", 0.1667, 0.3333, 0.4032], ["Si", 0.3333, 0.6667, 0.4032], ["Si", 0.3333, 0.1667, 0.4032], ["Si", 0.5, 0.5, 0.4032], ["Si", 0.6667, 0.8333, 0.4032], ["Si", 0.5, 1.0, 0.4032], ["Si", 0.6667, 0.3333, 0.4032], ["Si", 0.8333, 0.6667, 0.4032], ["Si", 0.8333, 0.1667, 0.4032], ["C", 0.1667, 0.6667, 0.3886], ["C", 0.3333, 0.0, 0.3886], ["C", 0.1667, 0.1667, 0.3886], ["C", 0.3333, 0.5, 0.3886], ["C", 0.5, 0.8333, 0.3886], ["C", 0.5, 0.3333, 0.3886], ["C", 0.6667, 0.6667, 0.3886], ["C", 0.8333, 0.0, 0.3886], ["C", 0.6667, 0.1667, 0.3886], ["C", 0.8333, 0.5, 0.3886], ["C", 0.0, 0.8333, 0.3886], ["C", 0.0, 0.3333, 0.3886], ["H", 0.1667, 0.6667, 0.3637], ["H", 0.3333, 0.0, 0.3637], ["H", 0.1667, 0.1667, 0.3637], ["H", 0.3333, 0.5, 0.3637], ["H", 0.5, 0.8333, 0.3637], ["H", 0.5, 0.3333, 0.3637], ["H", 0.6667, 0.6667, 0.3637], ["H", 0.8333, 0.0, 0.3637], ["H", 0.6667, 0.1667, 0.3637], ["H", 0.8333, 0.5, 0.3637], ["H", 0.0, 0.8333, 0.3637], ["H", 0.0, 0.3333, 0.3637], ["Si", 0.0018, 0.4985, 0.0004], ["Si", 0.17, 0.8334, 0.0021], ["Si", 0.9999, 0.9947, 0.0002], ["Si", 0.1684, 0.3334, 0.9997], ["Si", 0.3365, 0.6656, 0.0], ["Si", 0.3397, 0.1693, 0.9994], ["Si", 0.5023, 0.4981, 1.0], ["Si", 0.6666, 0.8306, 0.9992], ["Si", 0.5041, 0.9959, 0.0007], ["Si", 0.6701, 0.3342, 0.9981], ["Si", 0.8364, 0.6618, 0.9995], ["Si", 0.8365, 0.1653, 0.9994], ["C", 0.1695, 0.6659, 0.0146], ["C", 0.3377, 0.0014, 0.0147], ["C", 0.1688, 0.1646, 0.0132], ["C", 0.3355, 0.4988, 0.0145], ["C", 0.5023, 0.8306, 0.0154], ["C", 0.5039, 0.3328, 0.0145], ["C", 0.67, 0.6657, 0.0137], ["C", 0.8343, 0.9974, 0.0143], ["C", 0.6694, 0.1669, 0.0134], ["C", 0.8343, 0.4971, 0.0148], ["C", 0.0011, 0.8303, 0.0151], ["C", 0.0018, 0.3318, 0.0147], ["Si", 0.1671, 0.6664, 0.0586], ["Si", 0.3344, 0.0008, 0.0586], ["Si", 0.1671, 0.1664, 0.058], ["Si", 0.3337, 0.4999, 0.0584], ["Si", 0.5006, 0.8328, 0.0588], ["Si", 0.5009, 0.3332, 0.0583], ["Si", 0.6673, 0.6666, 0.058], ["Si", 0.8333, 0.9995, 0.0583], ["Si", 0.6673, 0.1672, 0.058], ["Si", 0.8329, 0.4992, 0.0584], ["Si", 0.9996, 0.8326, 0.0588], ["Si", 0.0001, 0.3329, 0.0584], ["C", 0.1667, 0.5, 0.0731], ["C", 0.3333, 0.8333, 0.0731], ["C", 0.1667, 1.0, 0.0731], ["C", 0.3333, 0.3333, 0.0731], ["C", 0.5, 0.6667, 0.0731], ["C", 0.5, 0.1667, 0.0731], ["C", 0.6667, 0.5, 0.0731], ["C", 0.8333, 0.8333, 0.0731], ["C", 0.6667, 1.0, 0.0731], ["C", 0.8333, 0.3333, 0.0731], ["C", 0.0, 0.6667, 0.0731], ["C", 0.0, 0.1667, 0.0731], ["Si", 0.1667, 0.5, 0.1172], ["Si", 0.3333, 0.8333, 0.1172], ["Si", 0.1667, 1.0, 0.1172], ["Si", 0.3333, 0.3333, 0.1172], ["Si", 0.5, 0.6667, 0.1172], ["Si", 0.5, 0.1667, 0.1172], ["Si", 0.6667, 0.5, 0.1172], ["Si", 0.8333, 0.8333, 0.1172], ["Si", 0.6667, 1.0, 0.1172], ["Si", 0.8333, 0.3333, 0.1172], ["Si", 0.0, 0.6667, 0.1172], ["Si", 0.0, 0.1667, 0.1172], ["C", 0.1667, 0.6667, 0.1318], ["C", 0.3333, 0.0, 0.1318], ["C", 0.1667, 0.1667, 0.1318], ["C", 0.3333, 0.5, 0.1318], ["C", 0.5, 0.8333, 0.1318], ["C", 0.5, 0.3333, 0.1318], ["C", 0.6667, 0.6667, 0.1318], ["C", 0.8333, 0.0, 0.1318], ["C", 0.6667, 0.1667, 0.1318], ["C", 0.8333, 0.5, 0.1318], ["C", 0.0, 0.8333, 0.1318], ["C", 0.0, 0.3333, 0.1318], ["Si", 0.1667, 0.6667, 0.1757], ["Si", 0.3333, 0.0, 0.1757], ["Si", 0.1667, 0.1667, 0.1757], ["Si", 0.3333, 0.5, 0.1757], ["Si", 0.5, 0.8333, 0.1757], ["Si", 0.5, 0.3333, 0.1757], ["Si", 0.6667, 0.6667, 0.1757], ["Si", 0.8333, 0.0, 0.1757], ["Si", 0.6667, 0.1667, 0.1757], ["Si", 0.8333, 0.5, 0.1757], ["Si", 0.0, 0.8333, 0.1757], ["Si", 0.0, 0.3333, 0.1757], ["C", 1.0, 0.5, 0.1902], ["C", 0.1667, 0.8333, 0.1902], ["C", 0.0, 0.0, 0.1902], ["C", 0.1667, 0.3333, 0.1902], ["C", 0.3333, 0.6667, 0.1902], ["C", 0.3333, 0.1667, 0.1902], ["C", 0.5, 0.5, 0.1902], ["C", 0.6667, 0.8333, 0.1902], ["C", 0.5, 1.0, 0.1902], ["C", 0.6667, 0.3333, 0.1902], ["C", 0.8333, 0.6667, 0.1902], ["C", 0.8333, 0.1667, 0.1902], ["Si", 1.0, 0.5, 0.2343], ["Si", 0.1667, 0.8333, 0.2343], ["Si", 0.0, 0.0, 0.2343], ["Si", 0.1667, 0.3333, 0.2343], ["Si", 0.3333, 0.6667, 0.2343], ["Si", 0.3333, 0.1667, 0.2343], ["Si", 0.5, 0.5, 0.2343], ["Si", 0.6667, 0.8333, 0.2343], ["Si", 0.5, 1.0, 0.2343], ["Si", 0.6667, 0.3333, 0.2343], ["Si", 0.8333, 0.6667, 0.2343], ["Si", 0.8333, 0.1667, 0.2343], ["C", 0.1667, 0.6667, 0.249], ["C", 0.3333, 0.0, 0.249], ["C", 0.1667, 0.1667, 0.249], ["C", 0.3333, 0.5, 0.249], ["C", 0.5, 0.8333, 0.249], ["C", 0.5, 0.3333, 0.249], ["C", 0.6667, 0.6667, 0.249], ["C", 0.8333, 0.0, 0.249], ["C", 0.6667, 0.1667, 0.249], ["C", 0.8333, 0.5, 0.249], ["C", 0.0, 0.8333, 0.249], ["C", 0.0, 0.3333, 0.249], ["H", 0.1667, 0.6667, 0.2739], ["H", 0.3333, 0.0, 0.2739], ["H", 0.1667, 0.1667, 0.2739], ["H", 0.3333, 0.5, 0.2739], ["H", 0.5, 0.8333, 0.2739], ["H", 0.5, 0.3333, 0.2739], ["H", 0.6667, 0.6667, 0.2739], ["H", 0.8333, 0.0, 0.2739], ["H", 0.6667, 0.1667, 0.2739], ["H", 0.8333, 0.5, 0.2739], ["H", 0.0, 0.8333, 0.2739], ["H", 0.0, 0.3333, 0.2739], ["O", 0.2808, 0.5654, 0.898], ["O", 0.4977, 0.6337, 0.7344], ["Zr", 0.8142, 0.0727, 0.8256], ["O", 0.8395, 0.1563, 0.9616], ["Zr", 0.5116, 0.3733, 0.927], ["O", 0.4352, 0.6083, 0.8021], ["O", 0.3461, 0.6699, 0.9622], ["O", 0.6733, 0.9103, 0.9037], ["O", 0.1871, 0.9266, 0.9042], ["O", 0.3302, 0.7398, 0.7706], ["O", 0.9578, 0.3629, 0.9059], ["O", 0.6132, 0.9538, 0.8013], ["Zr", 0.0215, 0.4599, 0.8192], ["O", 0.0002, 0.6644, 0.7282], ["O", 0.8523, 0.6576, 0.9613], ["Zr", 0.8119, 0.5443, 0.7659], ["O", 0.8003, 0.224, 0.7949], ["Ta", 0.6489, 0.1139, 0.7678], ["O", 0.8264, 0.6848, 0.6755], ["Ta", 0.2813, 0.0836, 0.768], ["O", 0.1666, 0.4273, 0.7896], ["O", 0.0478, 0.8021, 0.8457], ["O", 0.1746, 0.8487, 0.9637], ["O", 0.3143, 0.6745, 0.676], ["O", 0.4065, 0.8828, 0.9029], ["O", 0.3705, 0.9233, 0.8452], ["O", 0.6901, 0.0122, 0.7365], ["O", 0.8217, 0.1421, 0.675], ["O", 0.4521, 0.0674, 0.7745], ["Ta", 0.336, 0.5753, 0.7628], ["O", 0.0167, 0.1473, 0.9069], ["O", 0.6863, 0.5318, 0.7281], ["O", 0.3585, 0.1752, 0.9605], ["O", 0.2875, 0.3541, 0.8386], ["O", 0.0069, 0.6499, 0.9057], ["Ta", 0.1571, 0.2526, 0.8062], ["O", 0.4012, 0.2254, 0.7324], ["O", 0.1474, 0.8907, 0.7775], ["O", 0.3386, 0.1818, 0.676], ["Zr", 0.1375, 0.3531, 0.9178], ["Zr", 0.0027, 0.829, 0.7066], ["O", 0.675, 0.3461, 0.9594], ["Zr", 0.8637, 0.4513, 0.9264], ["Zr", 0.0017, 0.8863, 0.8089], ["O", 0.818, 0.8364, 0.723], ["Zr", 0.2073, 0.2197, 0.7115], ["O", 0.1796, 0.3259, 0.6759], ["O", 0.995, 0.1508, 0.7251], ["O", 0.153, 0.0151, 0.7284], ["O", 0.6209, 0.5651, 0.8526], ["Zr", 0.7105, 0.7731, 0.8753], ["O", 0.1936, 0.4938, 0.73], ["Ta", 0.6417, 0.6512, 0.706], ["O", 0.1458, 0.8125, 0.6762], ["O", 0.694, 0.0936, 0.8612], ["O", 0.5013, 0.0317, 0.6775], ["O", 0.2285, 0.1107, 0.8099], ["O", 0.9963, 0.4896, 0.6742], ["O", 0.6598, 0.8325, 0.9609], ["O", 0.68, 0.2611, 0.7394], ["O", 0.5153, 0.5216, 0.675], ["O", 0.3396, 0.3508, 0.9021], ["Zr", 0.8495, 0.0149, 0.9318], ["O", 0.6663, 0.3519, 0.6735], ["O", 0.1681, 0.3368, 0.962], ["Ta", 0.6795, 0.4251, 0.8452], ["O", 0.8721, 0.8437, 0.9061], ["O", 0.9753, 0.0676, 0.7965], ["O", 0.5527, 0.6205, 0.9066], ["O", 0.6747, 0.4281, 0.8018], ["O", 0.6897, 0.4394, 0.8987], ["Zr", 0.1694, 0.7653, 0.8725], ["O", 0.8298, 0.898, 0.8396], ["Zr", 0.4203, 0.7802, 0.8174], ["O", 0.9964, 0.0024, 0.6761], ["O", 0.4924, 0.1628, 0.9076], ["O", 0.0061, 0.264, 0.8344], ["O", 0.6754, 0.836, 0.6767], ["O", 0.9867, 0.9729, 0.9617], ["Zr", 0.5343, 0.2064, 0.7022], ["O", 0.5367, 0.2279, 0.8491], ["O", 0.5039, 0.489, 0.9623], ["O", 0.4961, 0.979, 0.9627], ["Zr", 0.1405, 0.6125, 0.704], ["O", 0.508, 0.744, 0.8565], ["O", 0.971, 0.5213, 0.7819], ["Ta", 0.5145, 0.0628, 0.8718], ["O", 0.8512, 0.7248, 0.7851], ["Zr", 0.0029, 0.8097, 0.9323], ["O", 0.9977, 0.4961, 0.963], ["Zr", 0.3534, 0.001, 0.9365], ["O", 0.2359, 0.2558, 0.7637], ["O", 0.2008, 0.6374, 0.8378], ["Zr", 0.3992, 0.5167, 0.8679], ["O", 0.8701, 0.465, 0.8481], ["Zr", 0.4804, 0.7499, 0.9261], ["Ta", 0.8268, 0.0189, 0.7067]]}, "structure_after_r2scan": {"lattice_angstrom": [[9.228, 5.328, 0.0], [-9.228, 5.328, 0.0], [0.0, 0.0, 42.984]], "sites_fractional": [["Si", 0.9961, 0.4978, 0.6364], ["Si", 0.1624, 0.8309, 0.6375], ["Si", 0.998, 0.0023, 0.6371], ["Si", 0.1669, 0.3337, 0.6382], ["Si", 0.3286, 0.6692, 0.6386], ["Si", 0.3301, 0.1689, 0.6373], ["Si", 0.4989, 0.5031, 0.6365], ["Si", 0.6648, 0.8349, 0.6376], ["Si", 0.498, 0.0053, 0.6392], ["Si", 0.6661, 0.3385, 0.6359], ["Si", 0.8301, 0.6697, 0.6373], ["Si", 0.8298, 0.1651, 0.637], ["C", 0.1631, 0.6663, 0.6224], ["C", 0.3299, 0.0001, 0.6239], ["C", 0.1644, 0.1672, 0.6227], ["C", 0.3316, 0.5028, 0.6236], ["C", 0.4982, 0.8367, 0.6247], ["C", 0.4971, 0.3351, 0.6224], ["C", 0.6647, 0.6691, 0.6223], ["C", 0.8311, 0.9997, 0.6226], ["C", 0.6653, 0.1691, 0.623], ["C", 0.8327, 0.504, 0.6226], ["C", 0.9983, 0.8352, 0.6231], ["C", 0.9983, 0.3316, 0.6234], ["Si", 0.1661, 0.6666, 0.5789], ["Si", 0.3326, 0.9997, 0.5795], ["Si", 0.1662, 0.1666, 0.579], ["Si", 0.3328, 0.5005, 0.5794], ["Si", 0.4996, 0.834, 0.5798], ["Si", 0.4991, 0.3335, 0.5788], ["Si", 0.6664, 0.6672, 0.5788], ["Si", 0.8329, 0.9996, 0.5789], ["Si", 0.6663, 0.1667, 0.5791], ["Si", 0.8334, 0.5011, 0.5788], ["Si", 0.9998, 0.8336, 0.5791], ["Si", 0.9998, 0.3327, 0.5792], ["C", 0.1667, 0.5, 0.5644], ["C", 0.3333, 0.8333, 0.5644], ["C", 0.1667, 1.0, 0.5644], ["C", 0.3333, 0.3333, 0.5644], ["C", 0.5, 0.6667, 0.5644], ["C", 0.5, 0.1667, 0.5644], ["C", 0.6667, 0.5, 0.5644], ["C", 0.8333, 0.8333, 0.5644], ["C", 0.6667, 1.0, 0.5644], ["C", 0.8333, 0.3333, 0.5644], ["C", 0.0, 0.6667, 0.5644], ["C", 0.0, 0.1667, 0.5644], ["Si", 0.1667, 0.5, 0.5204], ["Si", 0.3333, 0.8333, 0.5204], ["Si", 0.1667, 1.0, 0.5204], ["Si", 0.3333, 0.3333, 0.5204], ["Si", 0.5, 0.6667, 0.5204], ["Si", 0.5, 0.1667, 0.5204], ["Si", 0.6667, 0.5, 0.5204], ["Si", 0.8333, 0.8333, 0.5204], ["Si", 0.6667, 1.0, 0.5204], ["Si", 0.8333, 0.3333, 0.5204], ["Si", 0.0, 0.6667, 0.5204], ["Si", 0.0, 0.1667, 0.5204], ["C", 0.1667, 0.6667, 0.5057], ["C", 0.3333, 0.0, 0.5057], ["C", 0.1667, 0.1667, 0.5057], ["C", 0.3333, 0.5, 0.5057], ["C", 0.5, 0.8333, 0.5057], ["C", 0.5, 0.3333, 0.5057], ["C", 0.6667, 0.6667, 0.5057], ["C", 0.8333, 0.0, 0.5057], ["C", 0.6667, 0.1667, 0.5057], ["C", 0.8333, 0.5, 0.5057], ["C", 0.0, 0.8333, 0.5057], ["C", 0.0, 0.3333, 0.5057], ["Si", 0.1667, 0.6667, 0.4618], ["Si", 0.3333, 0.0, 0.4618], ["Si", 0.1667, 0.1667, 0.4618], ["Si", 0.3333, 0.5, 0.4618], ["Si", 0.5, 0.8333, 0.4618], ["Si", 0.5, 0.3333, 0.4618], ["Si", 0.6667, 0.6667, 0.4618], ["Si", 0.8333, 0.0, 0.4618], ["Si", 0.6667, 0.1667, 0.4618], ["Si", 0.8333, 0.5, 0.4618], ["Si", 0.0, 0.8333, 0.4618], ["Si", 0.0, 0.3333, 0.4618], ["C", 1.0, 0.5, 0.4473], ["C", 0.1667, 0.8333, 0.4473], ["C", 0.0, 0.0, 0.4473], ["C", 0.1667, 0.3333, 0.4473], ["C", 0.3333, 0.6667, 0.4473], ["C", 0.3333, 0.1667, 0.4473], ["C", 0.5, 0.5, 0.4473], ["C", 0.6667, 0.8333, 0.4473], ["C", 0.5, 1.0, 0.4473], ["C", 0.6667, 0.3333, 0.4473], ["C", 0.8333, 0.6667, 0.4473], ["C", 0.8333, 0.1667, 0.4473], ["Si", 1.0, 0.5, 0.4032], ["Si", 0.1667, 0.8333, 0.4032], ["Si", 0.0, 0.0, 0.4032], ["Si", 0.1667, 0.3333, 0.4032], ["Si", 0.3333, 0.6667, 0.4032], ["Si", 0.3333, 0.1667, 0.4032], ["Si", 0.5, 0.5, 0.4032], ["Si", 0.6667, 0.8333, 0.4032], ["Si", 0.5, 1.0, 0.4032], ["Si", 0.6667, 0.3333, 0.4032], ["Si", 0.8333, 0.6667, 0.4032], ["Si", 0.8333, 0.1667, 0.4032], ["C", 0.1667, 0.6667, 0.3886], ["C", 0.3333, 0.0, 0.3886], ["C", 0.1667, 0.1667, 0.3886], ["C", 0.3333, 0.5, 0.3886], ["C", 0.5, 0.8333, 0.3886], ["C", 0.5, 0.3333, 0.3886], ["C", 0.6667, 0.6667, 0.3886], ["C", 0.8333, 0.0, 0.3886], ["C", 0.6667, 0.1667, 0.3886], ["C", 0.8333, 0.5, 0.3886], ["C", 0.0, 0.8333, 0.3886], ["C", 0.0, 0.3333, 0.3886], ["H", 0.1667, 0.6667, 0.3637], ["H", 0.3333, 0.0, 0.3637], ["H", 0.1667, 0.1667, 0.3637], ["H", 0.3333, 0.5, 0.3637], ["H", 0.5, 0.8333, 0.3637], ["H", 0.5, 0.3333, 0.3637], ["H", 0.6667, 0.6667, 0.3637], ["H", 0.8333, 0.0, 0.3637], ["H", 0.6667, 0.1667, 0.3637], ["H", 0.8333, 0.5, 0.3637], ["H", 0.0, 0.8333, 0.3637], ["H", 0.0, 0.3333, 0.3637], ["Si", 0.0027, 0.4957, 0.9994], ["Si", 0.1677, 0.8328, 0.0017], ["Si", 0.9995, 0.9961, 0.0002], ["Si", 0.1694, 0.3332, 0.9999], ["Si", 0.3342, 0.6636, 0.0006], ["Si", 0.3381, 0.1686, 0.0002], ["Si", 0.5017, 0.4988, 0.0001], ["Si", 0.6683, 0.8329, 0.0004], ["Si", 0.5024, 0.9943, 0.0007], ["Si", 0.6681, 0.3335, 0.9993], ["Si", 0.8371, 0.6624, 0.9995], ["Si", 0.8378, 0.1667, 0.0002], ["C", 0.1673, 0.6651, 0.0142], ["C", 0.3367, 0.0001, 0.0145], ["C", 0.1682, 0.1641, 0.0135], ["C", 0.3355, 0.4987, 0.015], ["C", 0.5013, 0.8299, 0.0155], ["C", 0.5025, 0.3329, 0.0149], ["C", 0.6706, 0.6661, 0.0135], ["C", 0.8351, 0.9989, 0.0149], ["C", 0.6682, 0.1655, 0.0134], ["C", 0.8358, 0.497, 0.0143], ["C", 0.0003, 0.831, 0.015], ["C", 0.0027, 0.332, 0.0151], ["Si", 0.1664, 0.6659, 0.0584], ["Si", 0.3341, 0.0003, 0.0586], ["Si", 0.1668, 0.1662, 0.0582], ["Si", 0.3337, 0.4998, 0.0585], ["Si", 0.5002, 0.8325, 0.0589], ["Si", 0.5004, 0.3332, 0.0586], ["Si", 0.6675, 0.6666, 0.0581], ["Si", 0.8336, 0.9998, 0.0586], ["Si", 0.6669, 0.1667, 0.0581], ["Si", 0.8337, 0.4993, 0.0583], ["Si", 0.9995, 0.8327, 0.0587], ["Si", 0.0004, 0.3332, 0.0586], ["C", 0.1667, 0.5, 0.0731], ["C", 0.3333, 0.8333, 0.0731], ["C", 0.1667, 1.0, 0.0731], ["C", 0.3333, 0.3333, 0.0731], ["C", 0.5, 0.6667, 0.0731], ["C", 0.5, 0.1667, 0.0731], ["C", 0.6667, 0.5, 0.0731], ["C", 0.8333, 0.8333, 0.0731], ["C", 0.6667, 1.0, 0.0731], ["C", 0.8333, 0.3333, 0.0731], ["C", 0.0, 0.6667, 0.0731], ["C", 0.0, 0.1667, 0.0731], ["Si", 0.1667, 0.5, 0.1172], ["Si", 0.3333, 0.8333, 0.1172], ["Si", 0.1667, 1.0, 0.1172], ["Si", 0.3333, 0.3333, 0.1172], ["Si", 0.5, 0.6667, 0.1172], ["Si", 0.5, 0.1667, 0.1172], ["Si", 0.6667, 0.5, 0.1172], ["Si", 0.8333, 0.8333, 0.1172], ["Si", 0.6667, 1.0, 0.1172], ["Si", 0.8333, 0.3333, 0.1172], ["Si", 0.0, 0.6667, 0.1172], ["Si", 0.0, 0.1667, 0.1172], ["C", 0.1667, 0.6667, 0.1318], ["C", 0.3333, 0.0, 0.1318], ["C", 0.1667, 0.1667, 0.1318], ["C", 0.3333, 0.5, 0.1318], ["C", 0.5, 0.8333, 0.1318], ["C", 0.5, 0.3333, 0.1318], ["C", 0.6667, 0.6667, 0.1318], ["C", 0.8333, 0.0, 0.1318], ["C", 0.6667, 0.1667, 0.1318], ["C", 0.8333, 0.5, 0.1318], ["C", 0.0, 0.8333, 0.1318], ["C", 0.0, 0.3333, 0.1318], ["Si", 0.1667, 0.6667, 0.1757], ["Si", 0.3333, 0.0, 0.1757], ["Si", 0.1667, 0.1667, 0.1757], ["Si", 0.3333, 0.5, 0.1757], ["Si", 0.5, 0.8333, 0.1757], ["Si", 0.5, 0.3333, 0.1757], ["Si", 0.6667, 0.6667, 0.1757], ["Si", 0.8333, 0.0, 0.1757], ["Si", 0.6667, 0.1667, 0.1757], ["Si", 0.8333, 0.5, 0.1757], ["Si", 0.0, 0.8333, 0.1757], ["Si", 0.0, 0.3333, 0.1757], ["C", 1.0, 0.5, 0.1902], ["C", 0.1667, 0.8333, 0.1902], ["C", 0.0, 0.0, 0.1902], ["C", 0.1667, 0.3333, 0.1902], ["C", 0.3333, 0.6667, 0.1902], ["C", 0.3333, 0.1667, 0.1902], ["C", 0.5, 0.5, 0.1902], ["C", 0.6667, 0.8333, 0.1902], ["C", 0.5, 1.0, 0.1902], ["C", 0.6667, 0.3333, 0.1902], ["C", 0.8333, 0.6667, 0.1902], ["C", 0.8333, 0.1667, 0.1902], ["Si", 1.0, 0.5, 0.2343], ["Si", 0.1667, 0.8333, 0.2343], ["Si", 0.0, 0.0, 0.2343], ["Si", 0.1667, 0.3333, 0.2343], ["Si", 0.3333, 0.6667, 0.2343], ["Si", 0.3333, 0.1667, 0.2343], ["Si", 0.5, 0.5, 0.2343], ["Si", 0.6667, 0.8333, 0.2343], ["Si", 0.5, 1.0, 0.2343], ["Si", 0.6667, 0.3333, 0.2343], ["Si", 0.8333, 0.6667, 0.2343], ["Si", 0.8333, 0.1667, 0.2343], ["C", 0.1667, 0.6667, 0.249], ["C", 0.3333, 0.0, 0.249], ["C", 0.1667, 0.1667, 0.249], ["C", 0.3333, 0.5, 0.249], ["C", 0.5, 0.8333, 0.249], ["C", 0.5, 0.3333, 0.249], ["C", 0.6667, 0.6667, 0.249], ["C", 0.8333, 0.0, 0.249], ["C", 0.6667, 0.1667, 0.249], ["C", 0.8333, 0.5, 0.249], ["C", 0.0, 0.8333, 0.249], ["C", 0.0, 0.3333, 0.249], ["H", 0.1667, 0.6667, 0.2739], ["H", 0.3333, 0.0, 0.2739], ["H", 0.1667, 0.1667, 0.2739], ["H", 0.3333, 0.5, 0.2739], ["H", 0.5, 0.8333, 0.2739], ["H", 0.5, 0.3333, 0.2739], ["H", 0.6667, 0.6667, 0.2739], ["H", 0.8333, 0.0, 0.2739], ["H", 0.6667, 0.1667, 0.2739], ["H", 0.8333, 0.5, 0.2739], ["H", 0.0, 0.8333, 0.2739], ["H", 0.0, 0.3333, 0.2739], ["O", 0.2161, 0.534, 0.895], ["O", 0.4942, 0.6397, 0.7322], ["Zr", 0.8131, 0.0789, 0.8243], ["O", 0.8481, 0.1651, 0.9623], ["Zr", 0.4941, 0.3608, 0.9288], ["O", 0.4391, 0.6221, 0.7988], ["O", 0.3383, 0.6659, 0.9627], ["O", 0.6689, 0.9335, 0.9042], ["O", 0.1822, 0.9367, 0.905], ["O", 0.325, 0.7464, 0.7679], ["O", 0.8934, 0.3469, 0.9078], ["O", 0.612, 0.9576, 0.8005], ["Zr", 0.0159, 0.4676, 0.8186], ["O", 0.9978, 0.6716, 0.7286], ["O", 0.8563, 0.6575, 0.9611], ["Zr", 0.8126, 0.5627, 0.7667], ["O", 0.7969, 0.2301, 0.7937], ["Ta", 0.6447, 0.1161, 0.7672], ["O", 0.8246, 0.6849, 0.6755], ["Ta", 0.2795, 0.0911, 0.7686], ["O", 0.1651, 0.4388, 0.7889], ["O", 0.0579, 0.8166, 0.8479], ["O", 0.1686, 0.8487, 0.9633], ["O", 0.3104, 0.6735, 0.676], ["O", 0.3877, 0.8741, 0.9039], ["O", 0.3729, 0.9307, 0.8461], ["O", 0.6877, 0.0118, 0.7364], ["O", 0.819, 0.1421, 0.675], ["O", 0.4491, 0.0736, 0.7754], ["Ta", 0.3338, 0.5832, 0.7609], ["O", 0.0121, 0.1758, 0.9086], ["O", 0.6842, 0.5365, 0.7289], ["O", 0.3549, 0.1732, 0.9612], ["O", 0.2931, 0.3729, 0.8367], ["O", 0.005, 0.658, 0.9067], ["Ta", 0.1578, 0.2663, 0.806], ["O", 0.3971, 0.2281, 0.7324], ["O", 0.1457, 0.8988, 0.7793], ["O", 0.3341, 0.1791, 0.6757], ["Zr", 0.0807, 0.3732, 0.9254], ["Zr", 0.0029, 0.8343, 0.7061], ["O", 0.6691, 0.3458, 0.9609], ["Zr", 0.8386, 0.4682, 0.9286], ["Zr", 0.0073, 0.8996, 0.8118], ["O", 0.8161, 0.8368, 0.7228], ["Zr", 0.2041, 0.2208, 0.7113], ["O", 0.1775, 0.3262, 0.6758], ["O", 0.9916, 0.1486, 0.7251], ["O", 0.1518, 0.0161, 0.7288], ["O", 0.6197, 0.5771, 0.8545], ["Zr", 0.6891, 0.7792, 0.8751], ["O", 0.1865, 0.4927, 0.7291], ["Ta", 0.64, 0.6525, 0.7053], ["O", 0.144, 0.8132, 0.6761], ["O", 0.6945, 0.104, 0.8593], ["O", 0.4985, 0.0294, 0.6772], ["O", 0.2301, 0.1239, 0.8103], ["O", 0.9927, 0.4901, 0.6743], ["O", 0.6664, 0.8445, 0.9621], ["O", 0.6706, 0.2552, 0.7378], ["O", 0.5141, 0.5198, 0.6748], ["O", 0.3518, 0.3564, 0.9002], ["Zr", 0.8499, 0.0249, 0.9312], ["O", 0.6626, 0.3494, 0.6736], ["O", 0.1722, 0.3385, 0.9626], ["Ta", 0.6727, 0.4376, 0.8443], ["O", 0.8556, 0.8461, 0.9069], ["O", 0.9764, 0.0753, 0.7975], ["O", 0.525, 0.6443, 0.9075], ["O", 0.6651, 0.4389, 0.8013], ["O", 0.6736, 0.4491, 0.9011], ["Zr", 0.1716, 0.7645, 0.874], ["O", 0.8259, 0.9082, 0.8418], ["Zr", 0.4157, 0.7854, 0.8157], ["O", 0.9953, 0.0035, 0.676], ["O", 0.4924, 0.1611, 0.9088], ["O", 0.004, 0.2748, 0.8333], ["O", 0.6743, 0.8362, 0.6765], ["O", 0.9848, 0.977, 0.9616], ["Zr", 0.5263, 0.203, 0.7012], ["O", 0.5359, 0.2375, 0.8499], ["O", 0.5039, 0.4924, 0.9625], ["O", 0.4916, 0.9725, 0.9623], ["Zr", 0.1365, 0.6149, 0.7036], ["O", 0.4916, 0.7418, 0.8548], ["O", 0.9625, 0.5236, 0.7812], ["Ta", 0.5174, 0.0739, 0.8712], ["O", 0.8534, 0.7371, 0.7884], ["Zr", 0.9993, 0.8218, 0.9312], ["O", 0.0019, 0.4839, 0.9612], ["Zr", 0.3457, 0.9992, 0.9365], ["O", 0.2323, 0.262, 0.7634], ["O", 0.1953, 0.647, 0.8362], ["Zr", 0.3687, 0.5126, 0.8724], ["O", 0.8641, 0.4807, 0.8472], ["Zr", 0.4908, 0.7829, 0.9317], ["Ta", 0.8226, 0.0187, 0.7066]]}, "definitions": "The barrier for holes is the channel's valence edge less the insulator's, and that for electrons is the insulator's conduction edge less the channel's. By our own rule, the glass's valence edge passes over one filled level for every 20 anions, which in oxides usually puts it 0.2 to 0.7 eV under the highest, and with nitrogen can put it further. Its conduction edge passes over up to as many empty levels that are spread over fewer than ten atoms.", "run_times": ["r²SCAN and HSE06 on the channel's crystal (8 atoms): 8 s on 16 vCPUs (Intel Xeon).", "melt, quench and vibrations of the glass with PET-MAD, 6 runs (104 atoms): 2,234 to 3,612 s each on 4 vCPUs (AMD EPYC).", "r²SCAN relaxation of the glass in the DFT code, 6 runs (104 atoms): 154 to 640 s each on 16 vCPUs (AMD EPYC, Intel Xeon).", "levels of the glass in the DFT code, once with HSE06 and twice with dielectric-dependent PBE0, 6 runs (104 atoms): 223 to 588 s each on 16 vCPUs (AMD EPYC, Intel Xeon).", "melt and quench of the insulator on the channel with PET-MAD, 10 runs (265 atoms): 1,071 to 1,588 s each on 16 vCPUs (AMD EPYC, Intel Xeon).", "r²SCAN relaxation of the stack in the DFT code, 10 runs (361 atoms): 168 to 583 s each on 16 vCPUs (Intel Xeon)."]}